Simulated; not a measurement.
{"formula": "Sc6RhO12", "space_group": "R-3", "property": "electric field gradients and quadrupole couplings", "method": {"name": "r²SCAN", "program": "dft", "known_error": "In our tests on 74 crystals, none a known magnet or with a U, 83 quadrupole couplings lay typically 10% from the measured ones, but small ones can be far off, and in four salts with nearly degenerate d orbitals Fe's Mössbauer splittings were mostly 1.6 to 3 times too large."}, "notes": ["The gradients are for atoms at rest. Vzz is the tensor's principal value of largest size. A coupling is the size of eQVzz/h, for the isotope's tabulated quadrupole moment Q (Stone, IAEA, INDC(NDS)-0833, 2021). A site's number counts its element's sites in the structure's order.", "The gradients are those of the magnetic state, whose order, uneven filling of the orbitals or slight distortion can give a site a gradient or an asymmetry that the structure's symmetry forbids. Where it makes a site's atoms differ, the largest is given. An NQR line leaves out the hyperfine field of that order, which would split it.", "The remaining notes are on the crystal's structure and ground state.", "r²SCAN can choose the wrong magnetic order, or give one to a crystal that really has none."], "caution": "Some of these results are doubtful; see the notes after them.", "values": {"sites": {"Sc": {"Vzz_1e21_V_per_m2": -5.44, "asymmetry": 0.46, "Vzz_axis": "towards a neighbouring O", "isotope": "45Sc", "quadrupole_coupling_size_MHz": 28.9, "highest_NQR_line_MHz": 6.06}, "Rh": {"Vzz_1e21_V_per_m2": 1.97, "asymmetry": 0.11}, "O1": {"Vzz_1e21_V_per_m2": 2.04, "asymmetry": 0.83, "isotope": "17O", "quadrupole_coupling_size_MHz": 1.27, "highest_NQR_line_MHz": 0.344}, "O2": {"Vzz_1e21_V_per_m2": 7.1, "asymmetry": 0.38, "isotope": "17O", "quadrupole_coupling_size_MHz": 4.39, "highest_NQR_line_MHz": 1.28}}}, "structure": {"cell": {"a": 9.207, "c": 8.731}, "sites": [["Sc", "18f", 0.0357, 0.2512, 0.6404], ["Rh", "3a", 0, 0, 0], ["O", "18f", 0.026, 0.218, 0.3956], ["O", "18f", 0.029, 0.1891, 0.8816]], "relaxed_in": "r²SCAN", "starting_structure": "a calculated one from the Alexandria database"}, "ground_state": {"method": "r²SCAN", "program": "dft", "energy_above_hull_meV_per_atom": 68, "magnetic_order": "antiferromagnetic"}, "notes_on_the_results": {"notes": ["Where the asymmetry is near 1, Vzz's sign and axis say little.", "The remaining notes are on the crystal's structure and ground state.", "Without a U, the gap in r²SCAN of a compound with moments on an open d shell can be several times too narrow.", "The ground state leaves out spin–orbit coupling, which is strong on Rh, and can change or remove the moments, and with them the order and any gap."]}, "run_times": {"this_property": ["r²SCAN single point with electric field gradients (38 atoms, 80 k-points, spin-polarised): 42 s on 16 vCPUs (AMD EPYC)."]}}